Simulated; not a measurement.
{"formula": "Pd3Ag", "space_group": "I4/mmm", "property": "electric field gradients and quadrupole couplings", "method": {"name": "r²SCAN", "program": "our DFT code", "known_error": "In our tests on 74 crystals, none a known magnet or with a U, 83 quadrupole couplings lay typically 10% from the measured ones, but small ones can be far off, and in four salts with nearly degenerate d orbitals Fe's Mössbauer splittings were mostly 1.6 to 3 times too large."}, "notes": ["The gradients are for atoms at rest. Vzz is the tensor's principal value of largest size. A coupling is the size of eQVzz/h, for the isotope's tabulated quadrupole moment Q (Stone, IAEA, INDC(NDS)-0833, 2021). A site's number counts its element's sites in the structure's order.", "The gradients are those of the magnetic state, whose order, uneven filling of the orbitals or slight distortion can give a site a gradient or an asymmetry that the structure's symmetry forbids. Where it makes a site's atoms differ, the largest is given. An NQR line leaves out the hyperfine field of that order, which would split it."], "caution": "Some of these results are doubtful; see the notes after them.", "structure": {"cell": {"a": 3.937, "c": 7.985}, "sites": [["Pd", "2a", 0, 0, 0], ["Pd", "4d", 0, 0.5, 0.25], ["Ag", "2b", 0, 0, 0.5]], "relaxed_in": "r²SCAN", "starting_structure": "a calculated one from the Alexandria database"}, "values": {"sites": {"Pd1": {"Vzz_1e21_V_per_m2": 1.82, "asymmetry": 0.0, "Vzz_axis": "along c", "isotope": "105Pd", "quadrupole_coupling_size_MHz": 29.0, "highest_NQR_line_MHz": 8.71}, "Pd2": {"Vzz_1e21_V_per_m2": -2.44, "asymmetry": 0.0, "Vzz_axis": "along c", "isotope": "105Pd", "quadrupole_coupling_size_MHz": 38.9, "highest_NQR_line_MHz": 11.7}, "Ag": {"Vzz_1e21_V_per_m2": 0.75, "asymmetry": 0.0}}}, "ground_state": {"method": "r²SCAN", "program": "our DFT code", "energy_above_hull_meV_per_atom": 15, "magnetic_order": "ferromagnetic", "kind_of_order_is_decided_in_this_method": false}, "notes_on_the_results": {"notes": ["By Löwdin's projections, Pd1's d orbitals hold 9.38 electrons, and dxy + dx²−y² − (dxz + dyz)/2 − dz² is +0.07, with z along the axis of Vzz; Pd2's d orbitals hold 9.37 electrons, and dxy + dx²−y² − (dxz + dyz)/2 − dz² is −0.06, with z along the axis of Vzz. These counts move charge from anions to cations, so they compare only between sites with like neighbours, and to about 0.03 electron. A positive imbalance makes Vzz more positive, but uneven p orbitals, which aren't counted, often outweigh it.", "The gradient at Pd1 and Pd2 is what is left of large parts that cancel. In our repeats of gradients over 0.3 × 10²¹ V/m² that passed our other checks, our DFT code's and VASP's sizes differed by over a quarter at 3 of 36 sites of Pd and 12 of 55 of Pt.", "At Ag, a coarser mesh of k-points may change the gradient by up to a quarter, or by 0.04 × 10²¹ V/m² where it is small.", "The remaining notes are on the crystal's structure and ground state.", "The magnetic order is undecided, since the lowest states are too close to rank with confidence. DFT often gives a metal weak moments that the real one lacks, so this one's may not be real."]}, "run_times": {"this_property": ["Our DFT code, r²SCAN single point with electric field gradients, 2 runs (4 atoms, spin-polarised): 26 s (6,615 k-points) and 2.4 min (16,000 k-points) on 16 vCPUs.", "Our DFT code, r²SCAN single point (4 atoms, 3,456 k-points, spin-polarised): 1.8 min on 4 vCPUs (Intel Xeon).", "Together these used 53 vCPU-minutes."]}}